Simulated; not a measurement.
{"formula": "PdS", "space_group": "P4_2/m", "property": "relaxed structure and ground state", "method": {"name": "r²SCAN", "program": "VASP 6.6.1", "in_general": "The crystal is relaxed with density functional theory in VASP, a plane-wave PAW code, using r²SCAN, a meta-GGA functional, with spin. DFT starts from a learned potential's guess (PET-MAD or PET-OMat) where that lies near the starting structure, and from the starting structure too where the guess goes far. A few collinear magnetic orders are tried wherever a moment survives, and the relaxation keeps the starting symmetry unless such an order lowers it. All this is at 0 K, for perfectly ordered crystals, without zero-point energy, spin–orbit coupling, a Hubbard U or long-range dispersion forces. VASP gives the energies, forces and stresses, and our own optimiser moves the atoms and the cell, with the stress corrected for the finite cutoff."}, "structure": {"cell": {"a": 6.478, "c": 6.631}, "sites": [["Pd", "2c", 0, 0.5, 0], ["Pd", "2e", 0, 0, 0.25], ["Pd", "4j", 0.4682, 0.2571, 0], ["S", "8k", 0.193, 0.3078, 0.2285]], "relaxed_in": "r²SCAN", "starting_structure": "a measured one from the Crystallography Open Database", "before_relaxation": {"space_group": "P4_2/m", "cell": {"a": 6.429, "c": 6.611}, "sites": [["Pd", "2c", 0, 0.5, 0], ["Pd", "2e", 0, 0, 0.25], ["Pd", "4j", 0.4678, 0.2571, 0], ["S", "8k", 0.1936, 0.3075, 0.229]]}}, "values": {"volume_Å3_per_atom": 17.39, "density_g_per_cm3": 6.61, "formation_energy_eV_per_atom": -0.471, "cohesive_energy_eV_per_atom": 3.98, "band_gap_eV": 0.17, "least_direct_gap_eV": 0.3, "magnetic_order": "none"}, "measured": ["Measured at an unlisted temperature: a = 6.429 Å and c = 6.611 Å (Brese et al., Acta Crystallographica C, 1985; COD 9013399). The relaxed volume is 1.8% larger. In the measured cell, the relaxed fractional coordinates put every atom within 0.01 Å of its measured place."], "notes_on_the_results": {"notes": ["Relaxed PdS: space group P4_2/m, 16 atoms in the primitive cell, 17.39 Å³ per atom, 6.61 g/cm³", "Neighbours: Pd1 has 4 S at 2.33 Å [PdS₄ square, angles 81 to 99°]. Pd2 has 4 S at 2.36 Å [PdS₄ square]. Pd3 has 4 S (2 at 2.35 and 2 at 2.36 Å) [PdS₄ square, angles 80 to 100°]. S has 4 Pd (1 at 2.33, 1 at 2.35 and 2 at 2.36 Å). The shortest Pd–Pd distance is 3.17 Å.", "Formation energy: −0.471 eV per atom, from fcc Pd (space group Fm-3m, ferromagnetic in r²SCAN, unlike the real metal; the moments lower it by about 10 meV per atom) and orthorhombic S₈ (space group Fddd).", "Cohesive energy: 3.98 eV per atom, from free atoms. The elements' own are Pd 4.09, S 2.93.", "Magnetism: no moments survive from a start with parallel spins.", "Band gap (r²SCAN): 0.17 eV, indirect, from Z to Γ. The least direct gap is 0.30 eV, at Γ."]}, "run_times": {"this_calculation": ["VASP, r²SCAN single point (16 atoms, 3×3×3 k-mesh, spin-polarised, light settings): 2.9 min on 4 vCPUs (Intel Xeon).", "VASP, r²SCAN single point, 2 runs (16 atoms): 1.9 min (96 k-points) and 2.3 min (128 k-points) on 16 vCPUs (AMD EPYC).", "The learned potential PET-OMat, finite-difference Hessian to precondition DFT's relaxation (16 atoms): 12 s on 4 vCPUs (Intel Xeon).", "VASP, r²SCAN relaxation (16 atoms, 36 k-points, 2 steps): 3.1 min on 16 vCPUs (AMD EPYC).", "VASP, r²SCAN single point with band energies (16 atoms, 96 k-points, bands at 93 k-points): 5.8 min on 16 vCPUs (AMD EPYC).", "Together these used 3.7 vCPU-hours."]}}